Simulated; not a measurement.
{"formula": "ZrAu2", "space_group": "I4/mmm", "property": "relaxed structure and ground state", "method": {"name": "vdW-DF3-opt2", "program": "VASP 6.6.1", "in_general": "The crystal is relaxed with density functional theory in VASP, a plane-wave PAW code, using vdW-DF3-opt2, a nonlocal van der Waals functional, with spin. DFT starts from a learned potential's guess (PET-MAD or PET-OMat) where that lies near the starting structure, and from the starting structure too where the guess goes far. A few collinear magnetic orders are tried wherever a moment survives, and the relaxation keeps the starting symmetry unless such an order lowers it. All this is at 0 K, for perfectly ordered crystals, without zero-point energy, spin–orbit coupling or a Hubbard U. VASP gives the energies, forces and stresses, and our own optimiser moves the atoms and the cell, with the stress corrected for the finite cutoff."}, "structure": {"cell": {"a": 3.567, "c": 8.79}, "sites": [["Zr", "2a", 0, 0, 0], ["Au", "4e", 0, 0, 0.332]], "relaxed_in": "vdW-DF3-opt2", "starting_structure": "a calculated one from the Materials Project", "before_relaxation": {"space_group": "I4/mmm", "cell": {"a": 3.57, "c": 8.831}, "sites": [["Zr", "2a", 0, 0, 0], ["Au", "4e", 0, 0, 0.3317]]}}, "values": {"volume_Å3_per_atom": 18.64, "density_g_per_cm3": 14.41, "formation_energy_eV_per_atom": -0.639, "band_gap_eV": 0.0, "magnetic_order": "none"}, "notes_on_the_results": {"notes": ["Relaxed ZrAu₂: space group I4/mmm, 3 atoms in the primitive cell, 18.64 Å³ per atom, 14.41 g/cm³", "Neighbours: Zr has 10 Au at 2.92 Å and 4 Zr at 3.57 Å. Au has 5 Au (4 at 2.90 and 1 at 2.95 Å) and 5 Zr at 2.92 Å.", "Formation energy: −0.639 eV per atom, from hcp Zr (space group P6_3/mmc) and fcc Au (space group Fm-3m).", "Magnetism: no moments. No lower state came from starting with parallel spins.", "Band gap (vdW-DF3-opt2): none, so it is a metal. The density of states at the Fermi level, averaged over about 0.1 eV, is 0.60 per eV per atom."]}, "run_times": {"this_calculation": ["VASP, vdW-DF3-opt2 single point, 3 runs (3 atoms, light settings): from 16 s (400 k-points) to 52 s (400 k-points, spin-polarised) on 16 vCPUs, summing to 97 s.", "The learned potential PET-OMat, finite-difference Hessian to precondition DFT's relaxation, 2 runs (3 atoms): 9 to 16 s each on 4 vCPUs (AMD EPYC).", "VASP, vdW-DF3-opt2 relaxation, 2 runs (3 atoms, 3 steps): 67 s (400 k-points) and 2.3 min (1,944 k-points) on 16 vCPUs (Intel Xeon).", "VASP, vdW-DF3-opt2 single point with band energies (3 atoms, 864 k-points, bands at 184 k-points): 49 s on 16 vCPUs (Intel Xeon).", "Together these used 95 vCPU-minutes."]}}